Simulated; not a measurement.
{"formula": "Mg4In4Sn5", "space_group": "I4/m", "property": "optical response and colour of a metal", "method": {"name": "r²SCAN", "program": "dft", "known_error": "In our tests on 21 metals, its reflectance near 633 nm missed the measured one by 4 percentage points in the median, but by 19 to 28 in copper, TiN and AuAl₂, and in an earlier test by 38 in VN."}, "notes": ["The spectrum is that of independent particles, without local fields or spin–orbit coupling. The free electrons' damping isn't calculated, but taken as 0.1 eV. The transitions between bands are smeared by 0.1 eV, and their lifetimes, which would smooth peaks and dips, are left out.", "A reflectance is a flat surface's at normal incidence, and the colour is that of its mirror reflection in daylight. They and ε are means over polarisations. The film is free-standing and has that mean ε, and the sunlight is AM1.5G. The sphere is far smaller than the wavelength, and a value for a range is a mean over photon energy.", "The lowest plasmon is taken as the first energy at which ε₁ rises through zero with an ε₂ under 2, or under 5 if that zero is sharp. The strongest peak of energy loss can lie far higher. Over 8 eV ε₁ often grazes zero, so the plasmon can be many eV wide, and another zero could have counted. Its energy hasn't been tested against measurement.", "The remaining notes are on the crystal's structure and ground state.", "r²SCAN puts grey tin, the reference for Sn, about 0.1 eV per atom too far below white tin, the metal (against the real difference in Mehl et al., arXiv:2010.07168). So a metal's formation energy can be about 0.1 eV too high for each Sn atom, as our fit to measured intermetallics also finds, with a wide scatter. That changes its energy above the hull only where elemental Sn is a competing phase."], "structure": {"cell": {"a": 11.868, "c": 4.547}, "sites": [["Mg", "8h", 0.1453, 0.2264, 0], ["In", "8h", 0.0862, 0.6123, 0], ["Sn", "2a", 0, 0, 0], ["Sn", "8h", 0.2988, 0.4479, 0]], "relaxed_in": "r²SCAN", "starting_structure": "a calculated one from the Alexandria database"}, "values": {"unscreened_plasma_energy_of_free_electrons_eV": 6.3, "least_unscreened_plasma_energy_over_polarisations_eV": 6.12, "polarisation_of_plasmon_and_onset": "none, as they are those of the mean ε", "lowest_plasmon_eV": 12.3, "interband_onset_eV": null, "reflectance_percent": {"450 nm": 85, "550 nm": 85, "633 nm": 85, "650 nm": 85}, "permittivity_at_633_nm": {"ε1": -37, "ε2": 23}, "interband_ε2": {"0.5 eV": 220, "0.75 eV": 132, "1 eV": 79, "1.25 eV": 55, "1.5 eV": 38, "2 eV": 21, "3 eV": 7.6, "5 eV": 1.5}, "plasmonic_quality_−ε1/ε2_at_633_nm": 1.6, "colour_CIELAB": {"L*": 94, "a*": 0, "b*": 0, "C*": 0}, "sunlight_absorbed_by_an_opaque_piece_percent": 14, "daylight_through_a_10_nm_film_percent": 13, "width_of_hyperbolic_range_eV": 0.0, "absorption_of_a_small_sphere_in_water_um2_per_um3": {"400 to 700 nm": 5.3, "700 to 1350 nm": 1.3}, "mean_interband_ε2_from_800_to_2500_nm": 94}, "ground_state": {"method": "r²SCAN", "program": "dft", "energy_above_hull_meV_per_atom": 120, "magnetic_order": "none"}, "notes_on_the_results": {"notes": ["The free electrons' plasma energy is 6.30 eV (6.1 across c and 6.6 along c). With the transitions between bands, the lowest plasmon lies at 12.30 eV, where the mean ε₁ rises through zero and ε₂, with the free electrons' part, is 0.11.", "The mean ε₂ of the transitions between bands is already over 1 at 0.3 eV, the lowest energy that is looked at, so no onset is given. A clear window, in which it stays under 1 just above the plasmon, is looked for only where the plasmon lies under 5 eV.", "At 633 nm, depending on the polarisation, it reflects 86% across c and 84% along c, a contrast of 2 points.", "The absorption of a small sphere of it in water has no strong, clear peak between 0.5 and 5 eV, but rises to 68 μm² per μm³ by 5 eV. The sphere's plasmon needs ε₁ near −3.5 and a small ε₂."]}, "run_times": {"this_property": ["r²SCAN single point with independent-particle optics (13 atoms, 180 k-points, 90-point k-mesh for the optics, 173 bands, k·p interpolation between the k-points): 4.2 min on 4 vCPUs (Intel Xeon)."]}}